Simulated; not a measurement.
{"formula": "Ca2Si", "space_group": "Pnma", "property": "point defect", "of": {"defect": "N on Si's site"}, "method": {"name": "DD-RSH-CAM supercell at one k-point, with the atoms held where r²SCAN left them after a search in PBEsol, and corrected for its size", "program": "VASP 6.6.1, with our DFT code for the band gap and the permittivities, our DFT code for the step to the valence-band top, and pydefect 0.10.1 for the correction", "known_error": "Seventeen donors' levels were 0.19 eV from measured ones on average, but the six deeper than 0.1 eV were 0.4 off and the worst 1.7. Any check of this hybrid's levels against measurement, here or in the notes, used r²SCAN's step from the supercell's highest filled level to the valence-band top. None was repeated with the hybrid's own step, which is used here. That step is calculated in our DFT code, and is taken to be the same in VASP."}, "notes": ["Those differ slightly, which adds to the error of any difference between the runs, and can by itself fail a check.", "Charges from +1 to −3 were calculated, in a supercell of 48 atoms whose images lie 11.8 Å apart. There, at one mean-value k-point, away from Γ, VASP relaxed 19 defect structures with PBEsol, and then, with r²SCAN, the best at each charge that the defect held. A relaxation stops, often at its first step in the second functional, once it is predicted to gain under 4 meV more in the first or 8 meV in the second, and that gain is counted. One that runs out of steps may have up to 50 meV left. The size correction (after Kumagai and Oba) uses a static permittivity of 23 to 27 by axis, from our DFT code's perturbation theory with r²SCAN. That functional gives this crystal a direct gap of only 0.54 eV, so the permittivity is a rough one, from a coarse k-mesh that avoids the points of high symmetry.", "Only the nearest neighbours are listed, so longer bonds may be left out."], "caution": "Some of these results are doubtful; see the notes after them.", "structure": {"cell": {"a": 7.619, "b": 4.815, "c": 9.007}, "sites": [["Ca", "4c", 0.0194, 0.25, 0.1776], ["Ca", "4c", 0.1537, 0.25, 0.5751], ["Si", "4c", 0.2534, 0.25, 0.8958]], "relaxed_in": "r²SCAN", "starting_structure": "a calculated one from the Materials Project"}, "values": {"host_band_gap_eV": 0.67, "stable_charges": [1, 0], "transition_levels": [{"charges": "+1/0", "above_valence_band_eV": 0.1, "below_conduction_band_eV": 0.57}]}, "ground_state": {"method": "r²SCAN", "program": "our DFT code", "energy_above_hull_meV_per_atom": 0, "magnetic_order": "none"}, "notes_on_the_results": {"notes": ["VASP then ran DD-RSH-CAM on two of the defect's structures and on the perfect cell, with the atoms held. Those are the states that were stable in r²SCAN or might become so, and the hybrid hasn't tested any other charge. The valence-band top is the perfect cell's highest level, moved by DD-RSH-CAM's own step from its k-point to the true top, and the gap of 0.7 eV is DD-RSH-CAM's by our DFT code. The step from the perfect cell's highest filled level to the valence-band top is 0.16 eV, by two DD-RSH-CAM runs in our DFT code on r²SCAN's structures: the perfect supercell at its one k-point, and the crystal's own cell on a k-mesh. Having only one k-point shifts that level, usually downwards through the exact exchange, and counting the step from it cancels that error. DD-RSH-CAM's share of exact exchange falls from 100% at short range to 8% at long range, which is the inverse of the crystal's electronic permittivity, and is half way between at 0.4 Å.", "As the Fermi level rises through the gap, the defect's charge goes from +1 to 0. (+1/0) lies 0.10 eV above the valence-band top and 0.57 eV below the conduction-band bottom. No negative state was found to be stable in the gap.", "At a charge of +1, it has 5 Ca at 2.43 to 2.74 Å, where Si had 9 Ca at 2.98 to 3.56 Å (of which 4 Ca are now 3.92 to 4.15 Å away), and lies 0.6 Å off the site, and one Ca atom has moved 0.9 Å towards the defect's site. At a charge of 0, with one unpaired electron and 35% of the atoms' spin on one N, it has 5 Ca at 2.29 to 2.35 Å, where Si had 9 Ca at 2.98 to 3.56 Å (of which 5 Ca are now 4.67 to 4.84 Å away), and lies 1.9 Å off the site.", "The level (+1/0) lies so near the valence-band top that the charge +1 may not be stable.", "The remaining notes are on the crystal's structure and ground state.", "At its size, the gap in r²SCAN is typically 20 to 40% too narrow, by our tests, and can be under half the real one."]}, "run_times": {"this_property": ["Our DFT code, r²SCAN DFPT permittivity and Born charges with their ground state (12 atoms, 120 k-points, further k-points of its own for the field's response): 69 s on 16 vCPUs (AMD EPYC).", "Our DFT code, RPA@r²SCAN dielectric matrix at one q-point with its ground state (12 atoms, 2 k-points, 1,378 empty bands, 150 eV screening cutoff): 30 s on 16 vCPUs (AMD EPYC).", "Our DFT code, DD-RSH-CAM single point (12 atoms, 54 k-points): 99 s on 16 vCPUs (AMD EPYC).", "Our DFT code, DD-RSH-CAM's screened stand-in single point with band energies (12 atoms, 54 k-points, bands at 2 k-points): 1.9 min on 16 vCPUs (AMD EPYC).", "Our DFT code, r²SCAN single point (12 atoms, 45 k-points): 7 s on 4 vCPUs (AMD EPYC).", "Our DFT code, HSE06 single point with band energies (12 atoms, 54 k-points, bands at 2 k-points): 88 s on 16 vCPUs (AMD EPYC).", "Our DFT code, r²SCAN single point with band energies (12 atoms, 72 k-points, bands at 4 k-points): 14 s on 4 vCPUs (AMD EPYC).", "Our DFT code, r²SCAN DFPT permittivity and Born charges with their ground state (12 atoms, 45 k-points): 2.3 min on 16 vCPUs (AMD EPYC).", "Our DFT code, r²SCAN DFPT Γ-point phonons with their ground state (12 atoms, 45 k-points): 6.8 min on 16 vCPUs (AMD EPYC).", "pydefect, finite-size charge corrections, 22 runs: 2 to 3 s each on 4 vCPUs, summing to 56 s.", "Our DFT code, DD-RSH-CAM single point of the perfect supercell for the step to the valence-band top (48 atoms, 1 k-point): 19 s on 16 vCPUs (Intel Xeon).", "Our DFT code, DD-RSH-CAM single point with band edges for the step to the valence-band top (12 atoms, 60 k-points): 29 s on 16 vCPUs (Intel Xeon).", "Its runs, timed or not, include those on the perfect crystal, and the semilocal search for the defect's structures."]}}